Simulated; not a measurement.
{"series": "Ions by the loss of OPh from MMe2(OPh), in the gas", "what_changes": "the central atom, M", "about": "These values are gathered from the members' own records, and the series may have further members that aren't given here. A pair of members is compared in the methods that have both. The methods disagree on it if two put it in opposite orders, each by more than any stated margin, and it's otherwise too close to tell if one is within that margin. Signs are counted likewise. A percentage is null where the mean size is within the margin. Agreement between methods doesn't show that they're right.", "quantities": [{"quantity": "the threshold at 0 K of dissociative attachment, with the electron on what is lost, in eV", "methods_and_checks": ["A threshold is the least energy that an electron has to bring for the parts at rest, with no barrier or resonance calculated, and a negative one means that the step gives out energy. Single points in PySCF, in a triple-zeta basis with diffuse functions (quadruple zeta for CCSD(T)), on ωB97X-D3(BJ) structures, with a shared spin–orbit shift and, unless the value is vertical, zero-point energy. A member may never have been made. Each ion has the lowest form that any start reached. Other isomers weren't searched for, and may lie lower. Thresholds of attachment aren't checked against measurements."], "members": [{"member": "e⁻ + BMe2(OPh) → BMe2 + OPh⁻", "ωB97M-V": 2.91, "PBE0-D3(BJ)": 2.7, "r²SCAN-D4": 2.56, "B2GP-PLYP-D3(BJ)": 2.8, "CCSD(T)": 2.86}, {"member": "e⁻ + AlMe2(OPh) → AlMe2 + OPh⁻", "ωB97M-V": 2.24, "PBE0-D3(BJ)": 1.98, "r²SCAN-D4": 1.97, "B2GP-PLYP-D3(BJ)": 2.16, "CCSD(T)": 2.2}, {"member": "e⁻ + GaMe2(OPh) → GaMe2 + OPh⁻", "ωB97M-V": 1.26, "PBE0-D3(BJ)": 1.18, "r²SCAN-D4": 1.15, "B2GP-PLYP-D3(BJ)": 1.33}, {"member": "e⁻ + InMe2(OPh) → InMe2 + OPh⁻", "ωB97M-V": 0.69, "PBE0-D3(BJ)": 0.59, "r²SCAN-D4": 0.55, "B2GP-PLYP-D3(BJ)": 0.7}], "agreement": {"margin": 0.05, "all methods": {"on_each_member's_sign": {"agree": 4, "disagree": 0}, "on_each_pair's_order": {"agree": 6, "disagree": 0}}, "PBE0-D3(BJ) against ωB97M-V": {"on_each_member's_sign": {"agree": 4, "disagree": 0}, "on_each_pair's_order": {"agree": 6, "disagree": 0}, "mean_difference": -0.163, "mean_absolute_difference_as_percent_of_the_mean_size": 9.2, "mean_absolute_difference_in_changes_between_members_as_percent_of_their_mean_size": 8.5}, "r²SCAN-D4 against ωB97M-V": {"on_each_member's_sign": {"agree": 4, "disagree": 0}, "on_each_pair's_order": {"agree": 6, "disagree": 0}, "mean_difference": -0.218, "mean_absolute_difference_as_percent_of_the_mean_size": 12.3, "mean_absolute_difference_in_changes_between_members_as_percent_of_their_mean_size": 11.1}, "B2GP-PLYP-D3(BJ) against ωB97M-V": {"on_each_member's_sign": {"agree": 4, "disagree": 0}, "on_each_pair's_order": {"agree": 6, "disagree": 0}, "mean_difference": -0.0275, "mean_absolute_difference_as_percent_of_the_mean_size": 3.8, "mean_absolute_difference_in_changes_between_members_as_percent_of_their_mean_size": 8.2}, "CCSD(T) against ωB97M-V": {"on_each_member's_sign": {"agree": 2, "disagree": 0}, "on_each_pair's_order": {"agree": 1, "disagree": 0}, "mean_difference": -0.045, "mean_absolute_difference_as_percent_of_the_mean_size": 1.7, "mean_absolute_difference_in_changes_between_members_as_percent_of_their_mean_size": 1.5}}}, {"quantity": "the threshold at 0 K of dissociative ionisation, in eV", "methods_and_checks": ["A threshold is the least energy that an electron has to bring for the parts at rest, with no barrier or resonance calculated, and a negative one means that the step gives out energy. Single points in PySCF, in a triple-zeta basis with diffuse functions (quadruple zeta for CCSD(T)), on ωB97X-D3(BJ) structures, with a shared spin–orbit shift and, unless the value is vertical, zero-point energy. A member may never have been made. Each ion has the lowest form that any start reached. Other isomers weren't searched for, and may lie lower. The check that follows covers only the members that are marked as within it. On 16 measured thresholds of dissociative ionisation (of halomethanes, three hydrides and three carbonyls), ωB97M-V is off by a mean of 0.25 eV (2.1%), which passes the limit of 3% that was set beforehand, as do its trends."], "members": [{"member": "e⁻ + BMe2(OPh) → BMe2⁺ + OPh + 2 e⁻", "note": "In the reference determinant of B2GP-PLYP-D3(BJ), OPh is a mixture of spins (⟨S²⟩ is 0.97, against 0.75 for a pure doublet), which makes B2GP-PLYP-D3(BJ) less sure.", "ωB97M-V": 10.97, "PBE0-D3(BJ)": 10.93, "r²SCAN-D4": 10.82, "B2GP-PLYP-D3(BJ)": 11.2, "CCSD(T)": 11.21}, {"member": "e⁻ + AlMe2(OPh) → AlMe2⁺ + OPh + 2 e⁻", "note": "In the reference determinant of B2GP-PLYP-D3(BJ), OPh is a mixture of spins (⟨S²⟩ is 0.97, against 0.75 for a pure doublet), which makes B2GP-PLYP-D3(BJ) less sure.", "ωB97M-V": 10.43, "PBE0-D3(BJ)": 10.34, "r²SCAN-D4": 10.38, "B2GP-PLYP-D3(BJ)": 10.66, "CCSD(T)": 10.64}, {"member": "e⁻ + GaMe2(OPh) → GaMe2⁺ + OPh + 2 e⁻", "note": "In the reference determinant of B2GP-PLYP-D3(BJ), OPh is a mixture of spins (⟨S²⟩ is 0.97, against 0.75 for a pure doublet), which makes B2GP-PLYP-D3(BJ) less sure.", "ωB97M-V": 9.35, "PBE0-D3(BJ)": 9.24, "r²SCAN-D4": 9.31, "B2GP-PLYP-D3(BJ)": 9.6}, {"member": "e⁻ + InMe2(OPh) → InMe2⁺ + OPh + 2 e⁻", "note": "In the reference determinant of B2GP-PLYP-D3(BJ), OPh is a mixture of spins (⟨S²⟩ is 0.97, against 0.75 for a pure doublet), which makes B2GP-PLYP-D3(BJ) less sure.", "ωB97M-V": 8.7, "PBE0-D3(BJ)": 8.56, "r²SCAN-D4": 8.61, "B2GP-PLYP-D3(BJ)": 8.89}], "agreement": {"margin": 0.05, "all methods": {"on_each_member's_sign": {"agree": 4, "disagree": 0}, "on_each_pair's_order": {"agree": 6, "disagree": 0}}, "PBE0-D3(BJ) against ωB97M-V": {"on_each_member's_sign": {"agree": 4, "disagree": 0}, "on_each_pair's_order": {"agree": 6, "disagree": 0}, "mean_difference": -0.095, "mean_absolute_difference_as_percent_of_the_mean_size": 1.0, "mean_absolute_difference_in_changes_between_members_as_percent_of_their_mean_size": 4.1}, "r²SCAN-D4 against ωB97M-V": {"on_each_member's_sign": {"agree": 4, "disagree": 0}, "on_each_pair's_order": {"agree": 6, "disagree": 0}, "mean_difference": -0.0825, "mean_absolute_difference_as_percent_of_the_mean_size": 0.8, "mean_absolute_difference_in_changes_between_members_as_percent_of_their_mean_size": 4.7}, "B2GP-PLYP-D3(BJ) against ωB97M-V": {"on_each_member's_sign": {"agree": 4, "disagree": 0}, "on_each_pair's_order": {"agree": 6, "disagree": 0}, "mean_difference": 0.225, "mean_absolute_difference_as_percent_of_the_mean_size": 2.3, "mean_absolute_difference_in_changes_between_members_as_percent_of_their_mean_size": 2.3}, "CCSD(T) against ωB97M-V": {"on_each_member's_sign": {"agree": 2, "disagree": 0}, "on_each_pair's_order": {"agree": 1, "disagree": 0}, "mean_difference": 0.225, "mean_absolute_difference_as_percent_of_the_mean_size": 2.1, "mean_absolute_difference_in_changes_between_members_as_percent_of_their_mean_size": 5.6}}}, {"quantity": "the threshold at 0 K of dissociative attachment, with the electron on what remains, in eV", "methods_and_checks": ["A threshold is the least energy that an electron has to bring for the parts at rest, with no barrier or resonance calculated, and a negative one means that the step gives out energy. Single points in PySCF, in a triple-zeta basis with diffuse functions (quadruple zeta for CCSD(T)), on ωB97X-D3(BJ) structures, with a shared spin–orbit shift and, unless the value is vertical, zero-point energy. A member may never have been made. Each ion has the lowest form that any start reached. Other isomers weren't searched for, and may lie lower. Thresholds of attachment aren't checked against measurements."], "members": [{"member": "e⁻ + BMe2(OPh) → BMe2⁻ + OPh", "note": "In the reference determinant of B2GP-PLYP-D3(BJ), OPh is a mixture of spins (⟨S²⟩ is 0.97, against 0.75 for a pure doublet), which makes B2GP-PLYP-D3(BJ) less sure.", "ωB97M-V": 5.05, "PBE0-D3(BJ)": 4.97, "r²SCAN-D4": 4.86, "B2GP-PLYP-D3(BJ)": 5.25, "CCSD(T)": 4.98}, {"member": "e⁻ + AlMe2(OPh) → AlMe2⁻ + OPh", "note": "In the reference determinant of B2GP-PLYP-D3(BJ), OPh is a mixture of spins (⟨S²⟩ is 0.97, against 0.75 for a pure doublet), which makes B2GP-PLYP-D3(BJ) less sure.", "ωB97M-V": 3.51, "PBE0-D3(BJ)": 3.37, "r²SCAN-D4": 3.4, "B2GP-PLYP-D3(BJ)": 3.75, "CCSD(T)": 3.49}, {"member": "e⁻ + GaMe2(OPh) → GaMe2⁻ + OPh", "note": "In the reference determinant of B2GP-PLYP-D3(BJ), OPh is a mixture of spins (⟨S²⟩ is 0.97, against 0.75 for a pure doublet), which makes B2GP-PLYP-D3(BJ) less sure.", "ωB97M-V": 2.48, "PBE0-D3(BJ)": 2.45, "r²SCAN-D4": 2.42, "B2GP-PLYP-D3(BJ)": 2.8}, {"member": "e⁻ + InMe2(OPh) → InMe2⁻ + OPh", "note": "In the reference determinant of B2GP-PLYP-D3(BJ), OPh is a mixture of spins (⟨S²⟩ is 0.97, against 0.75 for a pure doublet), which makes B2GP-PLYP-D3(BJ) less sure.", "ωB97M-V": 1.65, "PBE0-D3(BJ)": 1.59, "r²SCAN-D4": 1.54, "B2GP-PLYP-D3(BJ)": 1.87}], "agreement": {"margin": 0.05, "all methods": {"on_each_member's_sign": {"agree": 4, "disagree": 0}, "on_each_pair's_order": {"agree": 6, "disagree": 0}}, "PBE0-D3(BJ) against ωB97M-V": {"on_each_member's_sign": {"agree": 4, "disagree": 0}, "on_each_pair's_order": {"agree": 6, "disagree": 0}, "mean_difference": -0.0775, "mean_absolute_difference_as_percent_of_the_mean_size": 2.4, "mean_absolute_difference_in_changes_between_members_as_percent_of_their_mean_size": 3.1}, "r²SCAN-D4 against ωB97M-V": {"on_each_member's_sign": {"agree": 4, "disagree": 0}, "on_each_pair's_order": {"agree": 6, "disagree": 0}, "mean_difference": -0.117, "mean_absolute_difference_as_percent_of_the_mean_size": 3.7, "mean_absolute_difference_in_changes_between_members_as_percent_of_their_mean_size": 3.5}, "B2GP-PLYP-D3(BJ) against ωB97M-V": {"on_each_member's_sign": {"agree": 4, "disagree": 0}, "on_each_pair's_order": {"agree": 6, "disagree": 0}, "mean_difference": 0.245, "mean_absolute_difference_as_percent_of_the_mean_size": 7.7, "mean_absolute_difference_in_changes_between_members_as_percent_of_their_mean_size": 3.4}, "CCSD(T) against ωB97M-V": {"on_each_member's_sign": {"agree": 2, "disagree": 0}, "on_each_pair's_order": {"agree": 1, "disagree": 0}, "mean_difference": -0.045, "mean_absolute_difference_as_percent_of_the_mean_size": 1.1, "mean_absolute_difference_in_changes_between_members_as_percent_of_their_mean_size": 3.2}}}]}